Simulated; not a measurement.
{"formula": "Cs4ZnH6", "space_group": "Cm", "property": "spin–orbit splittings at the band edges", "method": {"name": "r²SCAN with spin–orbit coupling", "program": "dft", "known_error": "In our tests on 11 semiconductors with no atom heavier than tellurium, r²SCAN's split-off energies were typically 5% under the measured ones (in Carrier and Wei, arXiv:cond-mat/0403409), while its gaps are usually too narrow, and its spin splittings have had only one test against measurement (Sakano et al., arXiv:1205.3005)."}, "notes": ["The bands, and so the gap, were made self-consistent with spin–orbit coupling, with no atom moved.", "Coordinates of k are in the reciprocal axes of the conventional cell.", "The remaining notes are on the crystal's structure and ground state.", "The gap in r²SCAN+rVV10 is typically 20 to 30% too narrow, by our tests."], "structure": {"cell": {"a": 12.31, "b": 6.064, "c": 8.736, "beta": 120.96}, "sites": [["Cs", "2a", 0, 0, 0], ["Cs", "2a", 0.2243, 0, 0.7752], ["Cs", "2a", 0.422, 0, 0.4827], ["Cs", "2a", 0.6805, 0, 0.3572], ["Zn", "2a", 0.6904, 0, 0.9768], ["H", "2a", 0.1596, 0, 0.4003], ["H", "2a", 0.54, 0, 0.9263], ["H", "2a", 0.6992, 0, 0.7934], ["H", "2a", 0.9418, 0, 0.6197], ["H", "4b", 0.26, 0.2772, 0.0962]], "relaxed_in": "r²SCAN+rVV10", "starting_structure": "a calculated one from the Alexandria database"}, "values": {"r²SCAN_gap_without_the_coupling_eV": 3.25, "r²SCAN_gap_with_the_coupling_eV": 3.24, "valence_top_at": "near k = (0.04, 0.51, −0.04)", "conduction_bottom_at": "near k = (0.67, 0.38, −0.4)", "valence_spin_splitting_meV": 24, "conduction_spin_splitting_meV": 9}, "ground_state": {"method": "r²SCAN+rVV10", "program": "dft", "energy_above_hull_meV_per_atom": 57, "magnetic_order": "none"}, "notes_on_the_results": {"notes": ["Without the coupling, neither edge is a threefold level that lies clear of the other bands, so no split-off energy is given.", "Spins at the valence edge: the band's two branches lie 24 meV apart. The edge is a valley away from the k-points at which time reversal makes them meet, so it has no linear coefficient. Of such points the band comes nearest to the edge at the zone-boundary point k = (0.5, 0.5, 0), 35 meV lower, near which its branches part by 2αk, with α of 0.12 eV Å roughly along [1 −3 3], 0.06 roughly along [1 0 0], and next to nothing at right angles to both.", "Spins at the conduction edge: the band's two branches lie 8.8 meV apart. The edge is a valley away from the k-points at which time reversal makes them meet, so it has no linear coefficient. Of such points the band comes nearest to the edge at the zone-boundary point k = (0.5, 0.5, −0.5), 66 meV higher, near which its branches part by 2αk, with α of 0.05 eV Å roughly along [0 1 0] and under 0.05 across it."]}, "run_times": {"this_property": ["r²SCAN single point, 2 runs (11 atoms): 12 s (45 k-points) and 22 s (144 k-points) on 4 vCPUs (Intel Xeon).", "r²SCAN single point with band energies (11 atoms, 45 k-points, bands at 79 k-points): 7 s on 16 vCPUs (Intel Xeon).", "r²SCAN single point with band energies, 2 runs (11 atoms, 45 k-points): 17 s (bands at 15 k-points) and 23 s (bands at 39 k-points) on 4 vCPUs (Intel Xeon).", "r²SCAN+SOC single point with band energies (11 atoms, 45 k-points, with a search for the band edges over many further k-points): 38 s on 16 vCPUs (Intel Xeon).", "Together these used 17 vCPU-minutes."]}}